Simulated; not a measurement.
{"molecule": "AsH2Me", "what": "How methylarsine ionises, takes up an electron and breaks into ions, in the gas", "formula": "CH5As", "ligands": {"Me": "methyl"}, "about": "Each species is calculated as one molecule in vacuum, in its lowest form found. Molecules are chosen to fill series, and some have never been made.", "series": ["The ions of MH2Me, in the gas", "The ions of AsH2X, in the gas", "The ions of AsHₙMe, in the gas", "The ions of AsH₃₋ₙMeₙ, in the gas", "Ions by the loss of H from MH2Me, in the gas", "Ions by the loss of H from AsH2X, in the gas", "Ions by the loss of H from AsH₃₋ₙMeₙ, in the gas", "Ions by the loss of Me from MH2Me, in the gas", "Ions by the loss of X from AsH2X, in the gas", "Ions by the loss of Me from AsHₙMe, in the gas", "Ions by the loss of Me from AsH₃₋ₙMeₙ, in the gas"], "method": {"program": "PySCF 2.15.1, with density fitting. Our own code converges most of its orbitals, by direct minimisation, moves the atoms, and does some of its sums in a faster order.", "structures": "Relaxed in ωB97X-D3(BJ) and def2-TZVP (def2-SVP on C and H past 12 atoms), with core potentials beyond Kr, and with diffuse s and p functions for an anion. Differences of its forces gave the harmonic vibrations. Hirshfeld's charges and spins rest on spherical, spin-restricted Hartree–Fock atoms in their ground configurations, with fractional fillings.", "search": "A neutral's shapes, conformers and spins were searched with the learned potential OrbMol-v2, and then with DFT. Each ion was relaxed in its likely spins, first in def2-SVP, from the neutral's structure, from forms that the potential proposed and, with up to 8 atoms, from stretched and bent ones. It's the lowest form that any start reached, even if its bonds changed. Other isomers weren't searched for, and may lie lower.", "energies": "Differences of single points on those structures, with all electrons and scalar relativity (X2C), in x2c-TZVPPall with diffuse s, p and d functions (on H, x2c-TZVPall with a diffuse s). Each electronic state is the lowest found in ωB97X-D3(BJ), and the other methods start from it. Open shells are unrestricted, and so is a singlet where that was found to lower it. The main method is ωB97M-V, whose VV10 term is added after convergence, and B2GP-PLYP is a double hybrid. Each species has the spin that is lowest in ωB97M-V, unless all three other functionals put another lower. PBE0, and r²SCAN more so, tend to spread a hole or an extra electron too widely, which makes such ions too stable. An anion counts only if it holds its electron, in ωB97M-V and at its own structure, since the energy of one that doesn't depends on the basis.", "CCSD(T)": "On BHandHLYP's determinant of the same state, in x2c-QZVPPall with diffuse s to f functions (on H, x2c-TZVPPall with diffuse s and p). The empty orbitals are cut to the natural ones with fillings over about 10⁻⁴, and MP2 adds the rest. The valence is correlated, with the outer core of groups 1 to 12 and the filled d shell of groups 13 and 14. It isn't extrapolated to a complete basis.", "shared_terms": "Every method's value includes the same spin–orbit shift, from two-component X2C with Boettger's screening, in a split-valence basis, with 30% exact and 70% non-collinear Slater exchange, whose spin part is scaled where a transition metal's spin would otherwise change. In tests that scaling itself lowered a state by up to 0.14 eV (2% of an ionisation energy), and which states had it isn't recorded. The shift can also miss much of a degenerate level's lowering, which matters most in small radicals of heavy metals. Adiabatic values and thresholds are for 0 K, with the same unscaled zero-point energies. Vertical ones have none. An affinity is positive where the anion lies below the neutral.", "neutrals_whose_search_was_refined_in_PBE0-D3(BJ)_in_dft": ["AsH2Me", "AsH2", "CH3"]}, "checks_against_measurements": ["On 58 measured vertical ionisation energies of main-group molecules (all closed-shell, and mostly halides, hydrides and organics), ωB97M-V is off by a mean of 0.14 eV (1.3%), which passes the limit of 3% that was set beforehand, as do its trends. Its mean signed error is -0.7%, and its largest is 0.64 eV. Its differences between related molecules are 8% off, and 123 of the 123 that are clearly not zero have the right sign. The other methods' mean errors are PBE0-D3(BJ) 2.6% on 58, r²SCAN-D4 3.9% on 58, B2GP-PLYP-D3(BJ) 1.5% on 58, CCSD(T) 0.8% on 57.", "On 34 measured adiabatic ionisation energies of main-group molecules (mostly small hydrides, halides and alkyls, and none of Ga, In, Sn or Zn), ωB97M-V is off by a mean of 0.16 eV (1.6%), which passes the limit of 3% that was set beforehand, as do its trends. Its mean signed error is -1.5%, and its largest is 0.49 eV. Its differences between related molecules are 6% off, and 62 of the 63 that are clearly not zero have the right sign. The other methods' mean errors are PBE0-D3(BJ) 2.0% on 52, r²SCAN-D4 2.6% on 52, B2GP-PLYP-D3(BJ) 1.4% on 52, CCSD(T) 0.7% on 52. Cases that ωB97M-V was probably fitted to don't count for it.", "On 16 measured thresholds of dissociative ionisation (of halomethanes, three hydrides and three carbonyls), ωB97M-V is off by a mean of 0.25 eV (2.1%), which passes the limit of 3% that was set beforehand, as do its trends. It had no case like this one, so this counts as unchecked.", "Vertical affinities and the other thresholds have no check of their own."], "check_of_the_search": "120 of these molecules, of up to 25 atoms, were drawn at random and calculated again from other starts, with twice the search. Of 63 main-group ones, 59 kept their ionisation energies and adiabatic affinity within 0.05 eV (about 0.5% of an ionisation energy), and in 1 a value changed by over 0.2 eV or only one search found the ion. Of 57 with a transition metal, 54 kept their ionisation energies and adiabatic affinity within 0.05 eV (about 0.5% of an ionisation energy), and in none a value changed by over 0.2 eV or only one search found the ion.", "check_in_a_second_code": "Psi4 1.11 repeated ωB97M-V's single points for 56 small molecules drawn at random, from its own first guess and with no search for the electronic state. Of 99 adiabatic ionisation energies and affinities, 88 agree within 0.02 eV (about 0.2% of an ionisation energy, or 1% of an affinity), and 9 differ by over 0.1 eV. In 8 of those Psi4's total energies are the higher, as they would be if it stopped in a higher state. The median difference is 0.3 meV. ", "ionisation": {"vertical_ionisation_energy": {"eV": {"ωB97M-V": 9.6, "PBE0-D3(BJ)": 9.57, "r²SCAN-D4": 9.57, "B2GP-PLYP-D3(BJ)": 9.59, "CCSD(T)": 9.65}, "agreement": "They agree on its sign, and span 0.08 eV (1% of ωB97M-V's).", "of_which_eV": {"spin–orbit": 0.0}}, "adiabatic_ionisation_energy": {"eV": {"ωB97M-V": 8.96, "PBE0-D3(BJ)": 8.91, "r²SCAN-D4": 8.92, "B2GP-PLYP-D3(BJ)": 8.91, "CCSD(T)": 8.99}, "agreement": "They agree on its sign, and span 0.08 eV (1% of ωB97M-V's).", "of_which_eV": {"zero-point": -0.01, "spin–orbit": 0.0}}, "the_ion's_relaxation_from_the_neutral's_structure_in_ωB97M-V_eV": -0.63, "the_orbital_that_is_emptied_in_ωB97M-V": {"percent_on": {"As 4p": 66, "As 4s": 14, "H 1s": 10, "C 2p": 8}, "rms_radius_Å": 1.6, "without_that_electron_it_is_a": "doublet"}}, "attachment": {"notes": ["At the neutral's structure, AsH2Me⁻ isn't bound in these calculations, so no vertical affinity is given.", "No form of AsH2Me⁻ was found that holds its electron and lies less than 1 eV above AsH2Me, in ωB97X-D3(BJ) and without zero-point energy."]}, "breaking": {"a_threshold_is": "The least energy that an electron has to bring, for two parts at rest in their lowest forms. An ion can appear later than that, since no barrier or rate of breaking is calculated, and attachment happens only at the molecule's resonances, which aren't calculated either. A negative threshold means that the step gives out energy. To break a bond into neutrals or an ion pair, an electron usually has to excite the molecule first, which can take several eV more than the energy given. Only the breaks that are listed were calculated, and another, such as one within a ligand or the loss of H2 or HX, may need less.", "breaks": [{"parts": [{"species": "AsHMe", "name": "hydrido(methyl)arsenic", "spins": {"AsHMe": "doublet", "AsHMe⁺": "singlet", "AsHMe⁻": "singlet"}, "in_ωB97M-V_eV": {"adiabatic ionisation energy": 8.43, "adiabatic electron affinity": 0.88}}, {"species": "H", "name": "hydrogen atom", "spins": {"H": "doublet", "H⁺": "singlet", "H⁻": "singlet"}, "in_ωB97M-V_eV": {"adiabatic ionisation energy": 13.45, "adiabatic electron affinity": 0.76}}], "thresholds": [{"bond dissociation energy at 0 K": "AsH2Me → AsHMe + H", "eV": {"ωB97M-V": 3.06, "PBE0-D3(BJ)": 2.99, "r²SCAN-D4": 3.01, "B2GP-PLYP-D3(BJ)": 3.0, "CCSD(T)": 3.09}, "agreement": "They agree on its sign, and span 0.10 eV (3% of ωB97M-V's).", "of_which_eV": {"zero-point": -0.26, "spin–orbit": 0.0}}, {"dissociative ionisation": "e⁻ + AsH2Me → AsHMe⁺ + H + 2 e⁻", "eV": {"ωB97M-V": 11.49, "PBE0-D3(BJ)": 11.54, "r²SCAN-D4": 11.68, "B2GP-PLYP-D3(BJ)": 11.48, "CCSD(T)": 11.59}, "agreement": "They agree on its sign, and span 0.20 eV (2% of ωB97M-V's).", "of_which_eV": {"zero-point": -0.28, "spin–orbit": -0.01}, "dissociation_energy_of_AsH2Me⁺_into_these_in_ωB97M-V_eV": 2.53}, {"dissociative ionisation": "e⁻ + AsH2Me → AsHMe + H⁺ + 2 e⁻", "eV": {"ωB97M-V": 16.51, "PBE0-D3(BJ)": 16.63, "r²SCAN-D4": 16.61, "B2GP-PLYP-D3(BJ)": 16.57, "CCSD(T)": 16.69}, "agreement": "They agree on its sign, and span 0.18 eV (1% of ωB97M-V's).", "of_which_eV": {"zero-point": -0.26, "spin–orbit": 0.0}, "dissociation_energy_of_AsH2Me⁺_into_these_in_ωB97M-V_eV": 7.55}, {"dissociative attachment": "e⁻ + AsH2Me → AsHMe⁻ + H", "eV": {"ωB97M-V": 2.18, "PBE0-D3(BJ)": 2.16, "r²SCAN-D4": 2.18, "B2GP-PLYP-D3(BJ)": 2.17, "CCSD(T)": 2.16}, "agreement": "They agree on its sign, and span 0.02 eV (1% of ωB97M-V's).", "of_which_eV": {"zero-point": -0.29, "spin–orbit": 0.0}}, {"dissociative attachment": "e⁻ + AsH2Me → AsHMe + H⁻", "eV": {"ωB97M-V": 2.3, "PBE0-D3(BJ)": 2.4, "r²SCAN-D4": 2.33, "B2GP-PLYP-D3(BJ)": 2.49, "CCSD(T)": 2.36}, "agreement": "They agree on its sign, and span 0.19 eV (8% of ωB97M-V's).", "of_which_eV": {"zero-point": -0.26, "spin–orbit": 0.0}}, {"ion pair": "e⁻ + AsH2Me → AsHMe⁺ + H⁻ + e⁻", "eV": {"ωB97M-V": 10.73, "PBE0-D3(BJ)": 10.96, "r²SCAN-D4": 11.01, "B2GP-PLYP-D3(BJ)": 10.97, "CCSD(T)": 10.86}, "agreement": "They agree on its sign, and span 0.28 eV (3% of ωB97M-V's).", "of_which_eV": {"zero-point": -0.28, "spin–orbit": -0.01}}]}, {"parts": [{"species": "AsH2", "name": "arsenic dihydride", "spins": {"AsH2": "doublet", "AsH2⁺": "singlet", "AsH2⁻": "singlet"}, "in_ωB97M-V_eV": {"adiabatic ionisation energy": 9.31, "adiabatic electron affinity": 1.19}}, {"species": "CH3", "name": "methyl radical", "spins": {"CH3": "doublet", "CH3⁺": "singlet", "CH3⁻": "singlet"}, "in_ωB97M-V_eV": {"adiabatic ionisation energy": 9.74, "adiabatic electron affinity": 0.05}}], "thresholds": [{"bond dissociation energy at 0 K": "AsH2Me → AsH2 + CH3", "eV": {"ωB97M-V": 2.64, "PBE0-D3(BJ)": 2.62, "r²SCAN-D4": 2.44, "B2GP-PLYP-D3(BJ)": 2.58, "CCSD(T)": 2.62}, "agreement": "They agree on its sign, and span 0.20 eV (8% of ωB97M-V's).", "of_which_eV": {"zero-point": -0.29, "spin–orbit": 0.0}}, {"dissociative ionisation": "e⁻ + AsH2Me → AsH2⁺ + CH3 + 2 e⁻", "eV": {"ωB97M-V": 11.95, "PBE0-D3(BJ)": 12.11, "r²SCAN-D4": 12.11, "B2GP-PLYP-D3(BJ)": 11.93, "CCSD(T)": 11.96}, "agreement": "They agree on its sign, and span 0.18 eV (2% of ωB97M-V's).", "of_which_eV": {"zero-point": -0.28, "spin–orbit": -0.01}, "dissociation_energy_of_AsH2Me⁺_into_these_in_ωB97M-V_eV": 2.99}, {"dissociative ionisation": "e⁻ + AsH2Me → AsH2 + CH3⁺ + 2 e⁻", "eV": {"ωB97M-V": 12.38, "PBE0-D3(BJ)": 12.61, "r²SCAN-D4": 12.59, "B2GP-PLYP-D3(BJ)": 12.36, "CCSD(T)": 12.42}, "agreement": "They agree on its sign, and span 0.25 eV (2% of ωB97M-V's).", "of_which_eV": {"zero-point": -0.25, "spin–orbit": 0.0}, "dissociation_energy_of_AsH2Me⁺_into_these_in_ωB97M-V_eV": 3.42}, {"dissociative attachment": "e⁻ + AsH2Me → AsH2⁻ + CH3", "eV": {"ωB97M-V": 1.45, "PBE0-D3(BJ)": 1.46, "r²SCAN-D4": 1.28, "B2GP-PLYP-D3(BJ)": 1.45, "CCSD(T)": 1.4}, "agreement": "They agree on its sign, and span 0.18 eV (12% of ωB97M-V's).", "of_which_eV": {"zero-point": -0.3, "spin–orbit": 0.0}}, {"dissociative attachment": "e⁻ + AsH2Me → AsH2 + CH3⁻", "eV": {"ωB97M-V": 2.59, "PBE0-D3(BJ)": 2.69, "r²SCAN-D4": 2.57, "B2GP-PLYP-D3(BJ)": 2.63, "CCSD(T)": 2.56}, "agreement": "They agree on its sign, and span 0.13 eV (5% of ωB97M-V's).", "of_which_eV": {"zero-point": -0.32, "spin–orbit": 0.0}}, {"ion pair": "e⁻ + AsH2Me → AsH2⁻ + CH3⁺ + e⁻", "eV": {"ωB97M-V": 11.19, "PBE0-D3(BJ)": 11.45, "r²SCAN-D4": 11.43, "B2GP-PLYP-D3(BJ)": 11.23, "CCSD(T)": 11.2}, "agreement": "They agree on its sign, and span 0.26 eV (2% of ωB97M-V's).", "of_which_eV": {"zero-point": -0.26, "spin–orbit": 0.0}}]}], "notes": ["In ωB97M-V the lowest dissociative ionisation here is e⁻ + AsH2Me → AsHMe⁺ + H + 2 e⁻, at 11.49 eV. It's the lowest in the other methods too.", "In ωB97M-V the lowest dissociative attachment here is e⁻ + AsH2Me → AsH2⁻ + CH3, at 1.45 eV. It's the lowest in the other methods too."]}, "structures": [{"species": "AsH2Me", "spin": "singlet", "in_ωB97X-D3(BJ)": {"parts": [{"part": "As", "count": 1, "Hirshfeld_charge_e": 0.09}, {"part": "H", "count": 2, "distances_Å": {"As–H": 1.519}, "Hirshfeld_charge_e": -0.02}, {"part": "Me", "count": 1, "distances_Å": {"As–C": 1.968}, "Hirshfeld_charge_e": -0.05}], "angles_degrees": {"C–As–H": [96], "H–As–H": [93]}, "zero_point_energy_eV": 1.443, "harmonic_wavenumbers_cm⁻¹": "199 599 657 691 938 973 1018 1312 1478 1483 2241 2248 3083 3166 3184", "atoms_Å": "As 0.000 0.000 0.000; H 1.413 0.474 0.291; H 0.218 0.044 -1.503; C 0.371 -1.921 0.213; H -0.482 -2.485 -0.167; H 1.273 -2.231 -0.313; H 0.479 -2.138 1.276"}}, {"species": "AsH2Me⁺", "spin": "doublet", "⟨S²⟩_in_ωB97M-V": 0.75, "starts_relaxed": {"by the learned potential": 22, "by DFT": 7}, "in_ωB97X-D3(BJ)": {"parts": [{"part": "As", "count": 1, "Hirshfeld_charge_e": 0.59, "Hirshfeld_spin": 0.81}, {"part": "H", "count": 2, "distances_Å": {"As–H": 1.496}, "Hirshfeld_charge_e": 0.09, "Hirshfeld_spin": 0.04}, {"part": "Me", "count": 1, "distances_Å": {"As–C": 1.912}, "Hirshfeld_charge_e": 0.22, "Hirshfeld_spin": 0.11}], "angles_degrees": {"C–As–H": [114], "H–As–H": [109]}, "zero_point_energy_eV": 1.429, "harmonic_wavenumbers_cm⁻¹": "154 544 548 628 896 957 964 1318 1426 1448 2348 2384 3065 3171 3207", "atoms_Å": "As 0.000 0.000 0.000; H 1.119 0.718 0.684; H -0.198 0.596 -1.357; C 0.214 -1.900 -0.024; H -0.653 -2.346 -0.510; H 1.125 -2.106 -0.597; H 0.317 -2.256 1.000"}}], "run_times": ["ωB97X-D3(BJ) relaxations of a neutral species, with its vibrations, and its single points in four functionals and with spin–orbit coupling, and its ions at that structure, its Hartree–Fock orbitals and its dipole in small fields, in PySCF, 5 runs (1 to 7 atoms): 6 to 206 s each on 4 vCPUs (AMD EPYC).", "CCSD(T) in a quadruple-zeta basis, in PySCF, 14 runs (1 to 7 atoms): 4 to 56 s each on 4 vCPUs (AMD EPYC, Intel Xeon).", "search over the ions' shapes, conformers and spins, with the learned potential OrbMol-v2, 4 runs (3 to 7 atoms): 16 to 31 s each on 4 vCPUs (AMD EPYC).", "ωB97X-D3(BJ) relaxations of a cation, with its vibrations, and its single points in four functionals and with spin–orbit coupling, in PySCF, 5 runs (1 to 7 atoms): 4 to 173 s each on 4 vCPUs (AMD EPYC).", "ωB97X-D3(BJ) relaxations of an anion, in PySCF (7 atoms): 154 s on 4 vCPUs (AMD EPYC).", "search over shapes, conformers and spins, with the learned potential OrbMol-v2 (6 atoms): 14 s on 4 vCPUs (AMD EPYC).", "ωB97X-D3(BJ) relaxations of an anion, with its vibrations, and its single points in four functionals and with spin–orbit coupling, in PySCF, 4 runs (1 to 6 atoms): 4 to 123 s each on 4 vCPUs (AMD EPYC)."]}